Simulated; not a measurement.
{"formula": "KHgUBr6", "space_group": "P-31c", "property": "orbital make-up of the electronic states", "method": {"name": "r²SCAN+U (U = 1 eV on uranium), with Löwdin's projections of the states", "program": "dft", "known_error": "We haven't tested it with a U on an f shell, and without a U another choice of orbitals often changes a share by 10 to 60% of itself, and typically moves a centre by 0.1 eV, or by 0.3 for an early metal's d and 0.7 for a metal's p."}, "notes": ["The DFT code projects the states on free atoms' orbitals, made orthogonal by Löwdin's method, and our own script averages over energy, so counts and shares are approximate.", "A shell's centre is the mean energy of the middle 80% of its filled states, over all its element's atoms, and its marks are the means around their 10% and 90% points. Its count includes its share of the bonds, so a formally empty shell has one too.", "Energies are from the valence-band top, and states are counted down to −12 eV, or −17 for K 3p, Hg 5d, U 6d and Br 4p. A shell may have gaps between its marks, so its centre is a mean and needn't be a level. Weight in a distant band can pull a mark far out, and the centre too.", "The U lowers the filled states of the shell that it acts on and raises the empty ones, so these figures depend on its size.", "In reality the 5f states of U are much changed by spin–orbit coupling and by correlation, which are left out, so their figures are only a rough guide.", "The shares of the highest filled and the lowest empty state are means over any states that are degenerate with them. Those within 0.3 eV can differ, since a flatter band nearby can outweigh that state.", "The d shell of U is wide enough to take in part of the neighbours' states, so its weight in the filled states can be too high.", "These states are calculated without spin–orbit coupling, which would split Br 4p and Hg 5d.", "The remaining notes are on the crystal's structure and ground state.", "The ground state's moments on uranium are the spins alone, without the orbital moments that spin–orbit coupling brings. The real moments on uranium, and their order, may be quite different, or they may vanish.", "In our tests on UO₂, CeO₂ and CeF₃, the gap in r²SCAN+U was about 1 to 3 eV too narrow (against the measured gaps in Chen and Kaltsoyannis, J. Phys. Chem. C 126, 11426, 2022; Lukens et al., Chemical Science, 2023; and Itoh et al., Journal of Luminescence, 2009).", "With spin–orbit coupling a gap in r²SCAN+U is usually too narrow, so it needn't be nearer the real one than the gap without.", "r²SCAN+U can choose the wrong magnetic order, or give one to a crystal that really has none."], "caution": "Some of these results are doubtful; see the notes after them.", "values": {"filled_shells": {"K 3p": {"electrons_per_atom": 6.0, "centre_eV": -13.36, "lower_mark_eV": -13.4, "upper_mark_eV": -13.3}, "Hg 5d": {"electrons_per_atom": 10.0, "centre_eV": -4.32, "lower_mark_eV": -4.4, "upper_mark_eV": -4.2}, "U 6d": {"electrons_per_atom": 2.5, "centre_eV": null, "lower_mark_eV": null, "upper_mark_eV": -2.9}, "U 5f": {"electrons_per_atom": 2.7, "centre_eV": -1.91, "lower_mark_eV": -2.5, "upper_mark_eV": -1.0}, "Br 4p": {"electrons_per_atom": 5.3, "centre_eV": -2.47, "lower_mark_eV": -3.6, "upper_mark_eV": -1.6}}, "shares_within_0.3_eV_of_the_valence_band_top_percent": {"Br 4p": 17, "U 5f": 11, "U 6d": 2, "the rest": 70}, "shares_within_0.3_eV_of_the_conduction_band_bottom_percent": {"U 5f": 69, "Br 4p": 25, "the rest": 5}, "shares_of_the_highest_filled_state_percent": {"U 5f": 23, "Br 4p": 23, "the rest": 54}, "shares_of_the_lowest_empty_state_percent": {"U 5f": 70, "Br 4p": 26, "the rest": 3}}, "structure": {"cell": {"a": 8.155, "c": 13.298}, "sites": [["K", "2c", "1/3", "2/3", 0.25], ["Hg", "2b", 0, 0, 0], ["U", "2d", "2/3", "1/3", 0.25], ["Br", "12i", 0.0594, 0.3984, 0.6324]], "relaxed_in": "r²SCAN+U (U = 1 eV on uranium)", "starting_structure": "a calculated one from the Alexandria database"}, "ground_state": {"method": "r²SCAN+U", "program": "dft", "energy_above_hull_meV_per_atom": 132, "magnetic_order": "antiferromagnetic"}, "notes_on_the_results": {"notes": ["Part of U 6d lies far down, among the s bands, which pull its lower mark down to −14.8 eV, and can pull its centre too, which comes out at −4.94 eV, so neither is given as a value.", "The highest energy at which K 3p holds most of the states is −13.31 eV, and the next band begins 8.85 eV above that.", "The rest of the states lies in shells that aren't named, such as most elements' outer s, or in no orbital, as between the atoms. At the valence-band top it is so large that the named shells are a poor description. Most metals' empty p shells aren't projected on, so their neighbours' counts and shares take in part of that weight.", "The remaining notes are on the crystal's structure and ground state.", "The electrons with a U may settle in several states, and this is the lowest that a search found in this cell.", "The ground state's band edges weren't searched for again with spin–orbit coupling, so its gap with that may be too wide."]}, "run_times": {"this_property": ["r²SCAN+U single point with density of states (36 atoms, 36 k-points, 140-point k-mesh for the density of states, spin-polarised): 2.8 min on 16 vCPUs (AMD EPYC)."]}}